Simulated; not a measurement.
{"formula": "Rb3CoRh2Se6", "space_group": "C2/m", "property": "spin–orbit splittings at the band edges", "method": {"name": "r²SCAN with spin–orbit coupling", "program": "dft", "known_error": "In our tests on 11 semiconductors with no atom heavier than tellurium, r²SCAN's split-off energies were typically 5% under the measured ones (in Carrier and Wei, arXiv:cond-mat/0403409), while its gaps are usually too narrow, and its spin splittings have had only one test against measurement (Sakano et al., arXiv:1205.3005)."}, "notes": ["The bands, and so the gap, were made self-consistent with spin–orbit coupling, with no atom moved.", "The crystal has an inversion, which with time reversal keeps every level twofold, so no band's spins are split.", "Coordinates of k are in the reciprocal axes of the conventional cell."], "structure": {"cell": {"a": 6.618, "b": 11.461, "c": 7.769, "beta": 106.5}, "sites": [["Rb", "2a", 0, 0, 0], ["Rb", "4g", 0, 0.3299, 0], ["Co", "2d", 0, 0.5, 0.5], ["Rh", "4h", 0, 0.1666, 0.5], ["Se", "4i", 0.2288, 0, 0.6615], ["Se", "8j", 0.216, 0.3375, 0.6603]], "relaxed_in": "r²SCAN", "starting_structure": "a calculated one from the Alexandria database"}, "values": {"r²SCAN_gap_without_the_coupling_eV": 1.04, "r²SCAN_gap_with_the_coupling_eV": 1.01, "valence_top_at": "near k = (0.13, 0.37, 0.33)", "conduction_bottom_at": "near k = (0.25, 0.74, 0.18)", "valence_spin_splitting_meV": 0, "valence_spin_splitting_coefficient_α_eV_Å": 0, "conduction_spin_splitting_meV": 0, "conduction_spin_splitting_coefficient_α_eV_Å": 0}, "ground_state": {"method": "r²SCAN", "program": "dft", "energy_above_hull_meV_per_atom": 47, "magnetic_order": "none"}, "notes_on_the_results": {"notes": ["Without the coupling, neither edge is a threefold level that lies clear of the other bands, so no split-off energy is given.", "The remaining notes are on the crystal's structure and ground state.", "At its size, the gap in r²SCAN is typically 20 to 40% too narrow, by our tests, and can be under half the real one."]}, "run_times": {"this_property": ["r²SCAN+SOC single point with band energies (12 atoms, 32 k-points, with a search for the band edges over many further k-points): 33 s on 16 vCPUs (Intel Xeon)."]}}